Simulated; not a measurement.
{"formula": "Pb3(B3O7)(NO3)", "space_group": "Pnma", "property": "the gap and the moments in a hybrid functional", "method": {"name": "a hybrid functional, starting from the crystal as relaxed in r²SCAN", "program": "dft", "settings": {"hybrid": "B3LYP"}, "run_in": "B3LYP", "as_run": ["The DFT code calculated the crystal as relaxed in r²SCAN, with no atom moved, in B3LYP, which has 20% exact exchange at every range, with parameters fitted to molecules."], "in_general": "Bands and any moments are made self-consistent in the hybrid from the ground state's magnetic order, with atoms held and without spin–orbit coupling. The less a crystal screens, the more exact exchange it needs. In our tests against 125 nonmagnetic solids' measured gaps, HSE06 was mostly nearer where PBE0 gave under 5 eV, which averaged 0.5 too wide. PBE0 was nearer above. Beyond 6.5 eV both fell short. The DFT code gives the levels and the moments, and our own scripts find the band edges among them.", "caveats": ["Spin–orbit coupling, which is left out, may narrow this gap. In our tests on 186 insulators with lead, pooled over methods from PBE and r²SCAN to hybrids and G₀W₀, it took 0.3 eV off the gap in the median, and up to 1.4."]}, "notes": ["The DFT code calculated the crystal as relaxed in r²SCAN, with no atom moved, in B3LYP, which has 20% exact exchange at every range, with parameters fitted to molecules."], "values": {"band_gap_by_B3LYP_in_eV": 4.82}, "structure": {"cell": {"a": 10.392, "b": 7.987, "c": 11.162}, "sites": [["Pb", "4c", 0.2248, 0.25, 0.0387], ["Pb", "8d", 0.0802, 0.5206, 0.768], ["B", "4c", 0.1581, 0.25, 0.3046], ["B", "8d", 0.1243, 0.0982, 0.4969], ["N", "4c", 0.3863, 0.25, 0.5866], ["O", "4c", 0.0512, 0.25, 0.218], ["O", "4c", 0.1055, 0.25, 0.5559], ["O", "4c", 0.2801, 0.25, 0.2377], ["O", "4c", 0.3712, 0.25, 0.6977], ["O", "8d", 0.1038, 0.6137, 0.0308], ["O", "8d", 0.1216, 0.5448, 0.5628], ["O", "8d", 0.1519, 0.0958, 0.3772]], "relaxed_in": "r²SCAN", "starting_structure": "a measured one from the Crystallography Open Database"}, "notes_on_the_results": {"notes": ["Band gap (B3LYP): 4.82 eV, indirect, from Γ to the zone-boundary point k = (0.5, 0, 0.5). The least direct gap is 4.87 eV, at Γ. The nitrate ion also absorbs light near 4.1 eV, by an excitation within the ion, which a band gap leaves out (in water at 303 nm: Holliman et al., 2017, Sci. Rep. 7, 11105). Spin–orbit coupling, which is left out, may narrow this gap. In our tests on 186 insulators with lead, pooled over methods from PBE and r²SCAN to hybrids and G₀W₀, it took 0.3 eV off the gap in the median, and up to 1.4. r²SCAN's own gap is 3.52 eV, and its least direct gap is 3.56 eV. Here k is in the reciprocal axes of the conventional cell."]}, "run_times": {"this_calculation": ["B3LYP single point with band energies (68 atoms, 8 k-points, bands at 4 k-points): 1.9 min on 32 vCPUs (Intel Xeon)."]}}